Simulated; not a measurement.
{"formula": "K2LiAgF6", "space_group": "Fm-3m", "property": "magnetic ordering temperature, exchange couplings and magnons", "method": {"name": "r²SCAN fit to collinear orders' energies, with a classical Monte Carlo", "program": "The DFT code and UppASD 6.0.2", "known_error": "Our tests had too few crystals with such spins to give its error."}, "notes": ["These values belong to the calculated collinear order, which may well not be the real one, and another order would have others.", "The couplings are from the energies of collinear orders, with the relaxed crystal held. 10 runs were made, in cells of up to 40 atoms. The k-meshes have 16 to 36 points.", "The model leaves out anisotropy, which can hold a collinear order against a small gain.", "The Curie–Weiss temperature is much rougher than an ordering temperature, and can have the wrong sign where couplings compete.", "A coupling's neighbours are the number of such pairs that an atom of its first site has, on average.", "With the same couplings, quantum spins S would have mean-field and Curie–Weiss temperatures (S + 1)/S times as large as these classical ones.", "The remaining notes are on the crystal's structure and ground state.", "r²SCAN can choose the wrong magnetic order, or give one to a crystal that really has none."], "caution": "Some of these results are doubtful; see the notes after them.", "values": {"neel_temperature_K": null, "mean_field_temperature_K": null, "curie_weiss_temperature_K": -74, "model_keeps_the_order": false, "magnon_bandwidth_meV": null, "mean_spins_with_what_they_induce_μB": {"Ag": 2.0}, "chief_couplings": [{"pair": "Ag–Ag", "distance_Å": 5.77, "neighbours": 12, "spins": "67% opposed", "J_meV": -1.58}, {"pair": "Ag–Ag", "distance_Å": 8.16, "neighbours": 6, "spins": "parallel", "J_meV": -0.04}]}, "structure": {"cell": {"a": 8.163}, "sites": [["K", "8c", 0.25, 0.25, 0.25], ["Li", "4a", 0, 0, 0], ["Ag", "4b", 0.5, 0.5, 0.5], ["F", "24e", 0.2468, 0, 0]], "relaxed_in": "r²SCAN", "starting_structure": "a calculated one from the Alexandria database"}, "ground_state": {"method": "r²SCAN", "program": "dft", "energy_above_hull_meV_per_atom": 0, "magnetic_order": "antiferromagnetic"}, "notes_on_the_results": {"notes": ["They are fitted to E = −Σ J e·e over pairs of unit vectors, so a positive J favours parallel spins. There are 2 couplings, out to 8.2 Å, which take in those of longer bonds. The fit misses the energies by 0.02 meV per spin, where those energies span 13 meV per spin. Divalent silver is like divalent copper, for which KCuF₃ came out over four times too warm, and it has hardly been tested here.", "All of one atom's couplings add up to: Ag +6.07 meV. In such a sum each counts as positive where it favours this order. In the model, parallel spins lie 13 meV per spin above this order, with the structure held.", "Cooled in UppASD, the model ends in another collinear order, 0.08 meV per spin below this order. That gain is 2.6% of the cooled state's energy. In that state the Ag–Ag pairs at 5.77 Å that are opposed in this order have a mean cosine of −0.50, and the Ag–Ag pairs at 5.77 Å that are parallel in this order have a mean cosine of 0.00.", "In a classical Monte Carlo (UppASD) the cooled state orders at 8.5 K, against 24 K in mean field. Since that state isn't the collinear order that was calculated, neither of its temperatures is given as a value.", "The remaining notes are on the crystal's structure and ground state.", "Without a U, the gap in r²SCAN of a compound with moments on an open d shell can be several times too narrow."]}, "run_times": {"this_property": ["r²SCAN single point, 8 runs (spin-polarised): from 14 s (20 atoms, 32 k-points) to 48 s (40 atoms, 16 k-points) on 4 vCPUs (Intel Xeon), summing to 3.3 min.", "r²SCAN single point, 2 runs (40 atoms, 16 k-points, spin-polarised): 13 to 19 s each on 16 vCPUs (Intel Xeon).", "UppASD, classical Heisenberg Monte Carlo temperature scan with the model's ground state (2 spins and 18 couplings per cell, supercells of some thousands of spins): 23 s on 16 vCPUs (AMD EPYC).", "Together these used 28 vCPU-minutes."]}}